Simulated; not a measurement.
{"formula": "Cs2PtI6", "space_group": "Fm-3m", "property": "lattice thermal conductivity", "of": {"temperature_K": 600}, "method": {"name": "the phonons' Boltzmann equation with three-phonon, four-phonon and isotope scattering, and wave-like tunnelling between branches, on forces from r²SCAN+rVV10", "program": "The DFT code, phono3py 4.13 and FourPhonon 1.3, with our own scripts for the force constants", "known_error": "In our tests near 300 K, some in PBEsol, crystals that were too anharmonic for this method or had imaginary modes came out at 0.3 to 4 times the measured value."}, "notes": ["Wavevectors q are in the reciprocal axes of the conventional cell.", "The values leave out spin–orbit coupling."], "caution": "Some of these results are doubtful; see the notes after them.", "values": {"conductivity_W_per_m_K": null}, "structure": {"cell": {"a": 11.329}, "sites": [["Cs", "8c", 0.25, 0.25, 0.25], ["Pt", "4a", 0, 0, 0], ["I", "24e", 0.2378, 0, 0]], "relaxed_in": "r²SCAN+rVV10", "starting_structure": "a measured one from the Crystallography Open Database"}, "ground_state": {"method": "r²SCAN+rVV10", "program": "dft", "energy_above_hull_meV_per_atom": 0, "magnetic_order": "none"}, "notes_on_the_results": {"notes": ["The conductivity isn't settled, since in displacements as large as thermal motion's at 600 K the cubic forces are 33.4% of the harmonic ones, and we trust force constants of the lattice at rest only up to 30%. The fitted force constants give no imaginary phonon.", "Its phonons' widths are on average 15.8% of their frequencies, counting none as over 100%, where we trust this perturbation theory only up to 8%. Without four-phonon scattering, whose calculated rates are unsure once they are so high, the mean width would be 9.1%. The solution itself came to 0.19 W/(m K), as a mean over directions. That and the figures below may be far off, and count as no values. In our tests, crystals that were too anharmonic mostly came out at 0.4 to 0.9 times their measured conductivities, but CuI at 4 times. The force constants were fitted to the forces in 56 randomly displaced supercells, with Born charges found by perturbation theory with r²SCAN.", "The heat capacity is 1.02 MJ/(m³ K). In displacements as large as classical thermal motion's, the cubic forces are 33% of the harmonic ones. The strongest bonds set that figure, which says little of a loosely held atom. Over all the modes, most of which carry little heat, the phonons' widths are on average 15.8% of their frequencies, and would be 9.1% without four-phonon scattering. Four-phonon collisions make 26% of the scattering of those that carry the heat.", "Half of the heat is carried by phonons below 18 cm⁻¹, and nine tenths below 40, in a spectrum that reaches 179 and whose widest gap runs from 96 to 126. Half is carried by free paths of over 4.2 nm, in modes that hold 0.94% of the heat capacity. Half is carried by phonons that are faster than 1.2 km/s, and half by those that live longer than 2.8 ps. These medians follow whichever modes still carry the heat, so more scattering can raise them.", "By frequency, in steps of 10 cm⁻¹ from zero, the shares of the heat are 13, 42, 25, 9, 2, 2 and 1%, with 5% above 70. By branch, counted from the lowest at each wavevector, the first 6 carry 27, 27, 28, 3, 1 and 5%, and the other 21 together 10%.", "These are the 8 modes with the largest shares of the heat on this mesh of 1,331 wavevectors, each with its number of equivalent wavevectors, its frequency, speed and lifetime, and their joint share: branch 3 at q = (1/11, 1/11, 1/11), ×8, 10 cm⁻¹, 2.2 km/s, 15 ps, 7.5%; branch 3 at q = (2/11, 0, 0), ×6, 10 cm⁻¹, 1.9 km/s, 21 ps, 5.6%; branch 1 at q = (3/11, 1/11, 1/11), ×24, 10 cm⁻¹, 1.3 km/s, 11 ps, 4.1%; branch 3 at q = (3/11, 1/11, 1/11), ×24, 18 cm⁻¹, 2.0 km/s, 4.3 ps, 3.9%; branch 2 at q = (3/11, 1/11, 1/11), ×24, 11 cm⁻¹, 1.2 km/s, 7.5 ps, 2.5%; branch 2 at q = (1/11, 1/11, 1/11), ×8, 5 cm⁻¹, 1.1 km/s, 21 ps, 2.5%; branch 1 at q = (1/11, 1/11, 1/11), ×8, 5 cm⁻¹, 1.1 km/s, 21 ps, 2.5%; branch 2 at q = (2/11, 0, 0), ×6, 7 cm⁻¹, 1.3 km/s, 18 ps, 2.4%. The modes nearest Γ also stand for the longer waves that the mesh misses, so their shares, and those of the lowest frequencies, depend on the mesh. The four-phonon rates are sampled at random, so the lifetime and share of a mode that is scattered mostly that way can be far off.", "It would be 42% higher without four-phonon scattering, the same with one isotope of each element, and 1% lower by relaxation times, which treat every collision as resisting the flow. Tunnelling between modes gives 37% of it, or 0.07 W/(m K), which is left out of the shares of the heat above. Our own correction for the longest sound waves, which phono3py's mesh samples poorly, gives 7% of the conductivity. In grains of 100 nm, whose walls scatter every phonon, it is 0.17 W/(m K), or 89% as much. That includes 0.07 W/(m K) of tunnelling, which was calculated again with the walls' scattering added to the modes' widths. Of the heat in those grains, tunnelling aside, half is carried below 19 cm⁻¹ and nine tenths below 47, and the lowest three branches carry 80%. Tunnelling isn't calculated again for the mean values without four-phonon scattering and with one isotope of each element, but is held at 0.07 W/(m K).", "By the fitted force constants, the lowest optical mode at Γ is 27 cm⁻¹, with 100% of its kinetic energy on I; and the lowest mode of the waves that double the cell, at L, is 20 cm⁻¹, moving the atoms mostly across the wavevector, with 67% of its kinetic energy on I, 18% on Pt and 15% on Cs. Under 40 cm⁻¹ the fit can be off by tens of cm⁻¹, and can hide a weak instability. A mode can be low because its atoms are heavy, so these shares needn't show which atom is held most loosely.", "At 600 K its phonons are strongly damped. Heat then also shifts their frequencies, which is left out, and can change the value by a third or more.", "A separate calculation of its harmonic spectrum, by frozen waves, found no imaginary mode at its own wavevectors.", "The remaining notes are on the crystal's structure and ground state.", "Learned potentials relaxed some other structures of this formula and put them higher, and DFT didn't calculate them, so one may still be lower.", "In our tests on compounds of Rh, Ir, Pd, Pt or Au with oxygen or a halogen, so narrow a gap in r²SCAN+rVV10 was typically 45 to 65% narrower than HSE06's, which may itself be too wide."]}, "run_times": {"this_property": ["Drawing of randomly displaced supercells: 1 s on 4 vCPUs (Intel Xeon).", "r²SCAN+rVV10 single point, 6 runs (27 atoms, 4 k-points): 15 to 19 s each on 4 vCPUs (AMD EPYC), summing to 1.7 min.", "r²SCAN+rVV10 single point, 54 runs: from 9 s (45 atoms, 4 k-points) to 28 s (45 atoms, 12 k-points) on 16 vCPUs (AMD EPYC), summing to 13 min.", "r²SCAN DFPT permittivity and Born charges with their ground state (9 atoms, 5×5×5 k-mesh, further k-points of its own for the field's response): 26 s on 16 vCPUs (AMD EPYC).", "phono3py and FourPhonon, phonon Boltzmann transport with three-phonon scattering and randomly sampled four-phonon processes, after a fit of force constants to given forces (9 atoms, 1,331 three-phonon q-points): 86 s on 16 vCPUs (AMD EPYC).", "Together these used 4.0 vCPU-hours."]}}